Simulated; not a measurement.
{"formula": "LaY2Zr", "space_group": "R3m", "property": "relaxed structure and formation energy", "method": {"name": "r²SCAN", "program": "dft", "known_error": "On alloys and other crystals with few anions or none in our tests, it missed measured formation enthalpies by 0.05 eV per atom and volumes by 1.5% on average. Its competing phases and elements may have used any of our builds. Put on one zero, their energies agreed within 0.13 meV per atom in nine of ten, but about one magnetic run in fifty ended in another state."}, "notes": ["A learned potential took the relaxation's first steps, and DFT finished it. No distortion of lower symmetry was looked for, except any that an order of spins or orbitals brings, so the crystal may be unstable against one.", "The hull is built from a list of measured and predicted phases of these elements, in the same method. Most of those were relaxed by a learned potential and then loosely by DFT, which in a few left the potential's cell as it was.", "In our tests the cohesive energies of 22 transition metals missed by 0.4 eV per atom on average, and a compound carries its elements' errors in proportion.", "The states at the Fermi level are averaged over about 0.1 eV.", "A label such as Y1 counts that element's sites, in the structure's order.", "Our list of phases has no other structure of this formula, so none was compared."], "caution": "Some of these results are doubtful; see the notes after them.", "structure": {"cell": {"a": 3.543, "c": 34.44}, "sites": [["La", "3a", 0, 0, 0], ["Y", "3a", 0, 0, 0.4222], ["Y", "3a", 0, 0, 0.5744], ["Zr", "3a", 0, 0, 0.1647]], "relaxed_in": "r²SCAN", "before_relaxation": {"source": "a calculated one from the Alexandria database", "space_group": "R3m", "cell": {"a": 3.521, "c": 34.103}, "sites": [["La", "3a", 0, 0, 0], ["Y", "3a", 0, 0, 0.4226], ["Y", "3a", 0, 0, 0.5763], ["Zr", "3a", 0, 0, 0.1658]]}}, "values": {"formation_energy_eV_per_atom": 0.104, "energy_above_hull_meV_per_atom": 104, "cohesive_energy_eV_per_atom": 4.36, "band_gap_eV": 0.0, "states_at_fermi_level_per_eV_per_atom": 1.05, "unenhanced_sommerfeld_coefficient_mJ_per_K2_per_mol_of_atoms": 2.48, "density_g_per_cm3": 5.43, "volume_Å3_per_atom": 31.21, "magnetic_order": "ferrimagnetic", "kind_of_order_is_decided_in_this_method": true, "net_moment_μB_per_formula_unit": 0.03, "dimensions_of_bonding": 3, "is_polar": true, "nearest_neighbours_Å": {"Y–Zr": 3.32, "La–La": 3.54}, "neighbours": {"La": "6 La at 3.54 Å and 6 Y (3 at 3.68 and 3 at 3.78 Å) [cuboctahedron]", "Y1": "3 Zr at 3.32 Å, 6 Y at 3.54 Å and 3 La at 3.68 Å [anticuboctahedron]", "Y2": "3 Zr at 3.33 Å, 6 Y at 3.54 Å and 3 La at 3.78 Å [cuboctahedron]", "Zr": "6 Y (3 at 3.32 and 3 at 3.33 Å) and 6 Zr at 3.54 Å [anticuboctahedron]"}, "lowest_mixture_of_other_formulas": [{"formula": "Y", "share_of_atoms": 0.5}, {"formula": "La", "share_of_atoms": 0.25}, {"formula": "Zr", "share_of_atoms": 0.25}], "energy_above_that_mixture_meV_per_atom": 104}, "notes_on_the_results": {"notes": ["The formation energy is relative to double hcp La, hcp Y (ferromagnetic in r²SCAN, unlike the real metal; the moments lower that metal by about 40 meV per Y atom) and ω-Zr (lower in r²SCAN than its usual form).", "DFT often gives a metal weak moments that the real one lacks, so this one's may not be real."]}, "run_times": {"relaxation_and_ground_state": ["The learned potential PET-MAD, first guess at the structure, which DFT may not use (4 atoms): 13 s on 4 vCPUs (AMD EPYC).", "r²SCAN single point, 8 runs (4 atoms): from 6 s (256 k-points, light settings) to 36 s (256 k-points, spin-polarised, light settings) on 4 vCPUs (Intel Xeon), summing to 3.3 min.", "r²SCAN relaxation, 5 runs (4 atoms): from 17 s (2,000 k-points, 5 steps) to 2.1 min (2,000 k-points, spin-polarised, 5 steps) on 16 vCPUs (Intel Xeon), summing to 5.2 min.", "r²SCAN single point with band energies (4 atoms, 2,000 k-points, bands at 208 k-points, spin-polarised): 72 s on 16 vCPUs (Intel Xeon).", "Together these used 1.9 vCPU-hours."]}}